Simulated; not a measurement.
{"formula": "LaSnGe", "space_group": "Cmcm", "property": "optical response and colour of a metal", "method": {"name": "r²SCAN", "program": "dft", "known_error": "In our tests on 21 metals, its reflectance near 633 nm missed the measured one by 4 percentage points in the median, but by 19 to 28 in copper, TiN and AuAl₂, and in an earlier test by 38 in VN."}, "notes": ["The spectrum is that of independent particles, without local fields or spin–orbit coupling. The free electrons' damping isn't calculated, but taken as 0.1 eV. The transitions between bands are smeared by 0.1 eV, and their lifetimes, which would smooth peaks and dips, are left out.", "A reflectance is a flat surface's at normal incidence, and the colour is that of its mirror reflection in daylight. They and ε are means over polarisations. The film is free-standing and has that mean ε, and the sunlight is AM1.5G. The sphere is far smaller than the wavelength, and a value for a range is a mean over photon energy. The dip is the lowest clear local minimum from 390 to 750 nm, and its place is only rough.", "r²SCAN misplaces the f levels of La, so the transitions from or to them are unreliable.", "The lowest plasmon is taken as the first energy at which ε₁ rises through zero with an ε₂ under 2, or under 5 if that zero is sharp. The strongest peak of energy loss can lie far higher. Over 8 eV ε₁ often grazes zero, so the plasmon can be many eV wide, and another zero could have counted. Its energy hasn't been tested against measurement."], "values": {"unscreened_plasma_energy_of_free_electrons_eV": 4.06, "least_unscreened_plasma_energy_over_polarisations_eV": 1.47, "polarisation_of_plasmon_and_onset": "along c", "lowest_plasmon_eV": 13.21, "interband_onset_eV": null, "reflectance_percent": {"450 nm": 45, "550 nm": 48, "633 nm": 51, "650 nm": 52}, "permittivity_at_633_nm": {"ε1": 0.06, "ε2": 14}, "dip_in_reflectance": {"wavelength_nm": 470, "reflectance_percent": 44}, "interband_ε2": {"0.5 eV": 35, "0.75 eV": 38, "1 eV": 25, "1.25 eV": 20, "1.5 eV": 20, "2 eV": 14, "3 eV": 14, "5 eV": 9.2}, "colour_CIELAB": {"L*": 75, "a*": 0, "b*": 3, "C*": 3}, "sunlight_absorbed_by_an_opaque_piece_percent": 46, "daylight_through_a_10_nm_film_percent": 32, "width_of_hyperbolic_range_eV": 0.0, "absorption_of_a_small_sphere_in_water_um2_per_um3": {"400 to 700 nm": 16, "700 to 1350 nm": 5.6}, "mean_interband_ε2_from_800_to_2500_nm": 27}, "structure": {"cell": {"a": 4.368, "b": 18.488, "c": 4.092}, "sites": [["La", "4c", 0, 0.0988, 0.25], ["Sn", "4c", 0, 0.7385, 0.25], ["Ge", "4c", 0, 0.4583, 0.25]], "relaxed_in": "r²SCAN", "starting_structure": "a calculated one from the Alexandria database"}, "ground_state": {"method": "r²SCAN", "program": "dft", "energy_above_hull_meV_per_atom": 20, "magnetic_order": "none"}, "notes_on_the_results": {"notes": ["The free electrons' plasma energy is 4.06 eV (4.3 along a, 1.5 along b and 5.4 along c). The plasmon is given for light polarised along c, where the crystal conducts best. That polarisation's ε₁ first rises through zero at 2.53 eV, but with an ε₂ of 11 that is too damped to count as a plasmon. The lowest zero that is sharp, or has little loss, is the plasmon at 13.21 eV.", "For light polarised along c, the ε₂ of the transitions between bands is already over 1 at 0.3 eV, the lowest energy that is looked at, so no onset is given. A clear window, in which it stays under 1 just above the plasmon, is looked for only where the plasmon lies under 5 eV.", "At 633 nm, by axis, ε is −5.0 + 18i along a, 9.1 + 12i along b and −3.9 + 13i along c. Depending on the polarisation, it reflects 58% along a, 40% along b and 54% along c, a contrast of 18 points.", "The absorption of a small sphere of it in water has no strong, clear peak between 0.5 and 5 eV, but rises to 58 μm² per μm³ by 5 eV. The sphere's plasmon needs ε₁ near −3.5 and a small ε₂.", "From 0.3 eV, the lowest energy that is looked at, to 4.21 eV, ε₁ is negative for one polarisation and positive for another. But to count as hyperbolic it has to be larger in size than ε₂ in both, and no such range is 0.05 eV wide. Within that stretch it comes nearest at 1.48 eV, where ε is −2.3 + 25i along a, 11 + 15i along b and −14 + 21i along c."]}, "run_times": {"this_property": ["r²SCAN single point with independent-particle optics (6 atoms, 360 k-points, 180-point k-mesh for the optics, 110 bands, k·p interpolation between the k-points): 55 s on 4 vCPUs (AMD EPYC)."]}}